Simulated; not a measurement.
{"formula": "Tb4GaSbS9", "space_group": "Aea2", "property": "the band gap in LAK, TASK, mTASK or HLE17, semilocal stand-ins for a hybrid", "method": {"name": "a meta-GGA made for gaps, starting from the crystal as relaxed in r²SCAN", "program": "VASP 6.6.1", "settings": {"functional": "mTASK"}, "run_in": "mTASK", "in_general": "Each meta-GGA is self-consistent on the ground state's structure and magnetic order, without spin–orbit coupling. Against measured gaps, our mean signed errors for s–p semiconductors and for insulators over 4.5 eV were: TASK +0.1 and −0.5 eV, mTASK +0.4 and +0.5, LAK −0.2 and −2.4, HLE17 −0.3 and −1.7, and r²SCAN −0.6 and −2.5. All were low for oxides with empty d shells, and TASK averaged −0.7 in oxides and fluorides. VASP gives the levels, and our own scripts find the band edges. Any check in GPAW calls Libxc through a wrapper of our own for LAK and HLE17, and makes some of its PAW files afresh.", "caveats": ["Our PAW files hold the 4f electrons of Tb in the core, as those of a trivalent ion, so its 4f moments and levels are left out unless a method treats that shell by name."]}, "structure": {"cell": {"a": 13.535, "b": 13.895, "c": 14.151}, "sites": [["Tb", "8b", 0.0997, 0.1719, 0], ["Tb", "8b", 0.104, 0.1096, 0.4526], ["Tb", "8b", 0.1857, 0.1661, 0.7187], ["Tb", "8b", 0.1878, 0.3904, 0.4916], ["Ga", "8b", 0.0906, 0.3949, 0.2272], ["Sb", "8b", 0.114, 0.4207, 0.7635], ["S", "4a", 0, 0, 0.0078], ["S", "4a", 0, 0, 0.6349], ["S", "8b", 0.0125, 0.1927, 0.8199], ["S", "8b", 0.0694, 0.2538, 0.5751], ["S", "8b", 0.0816, 0.0941, 0.2561], ["S", "8b", 0.0997, 0.4093, 0.9361], ["S", "8b", 0.1886, 0.3011, 0.1324], ["S", "8b", 0.1972, 0.4867, 0.3154], ["S", "8b", 0.2444, 0.2324, 0.3868], ["S", "8b", 0.2466, 0.0579, 0.0711]], "relaxed_in": "r²SCAN", "starting_structure": "a measured one from the Crystallography Open Database"}, "values": {"band_gap_in_mTASK_in_eV": 3.49, "excess_of_the_least_direct_gap_over_the_band_gap_in_mTASK_in_eV": 0.04}, "notes_on_the_results": {"notes": ["Band gap in mTASK, by VASP, on the structure that r²SCAN gave: 3.49 eV, indirect, from a point near k = (0.32, 0.01, 0) to a point near k = (0.33, 0, 1). The least direct gap is 3.53 eV, at a point near k = (0.32, 0.01, 0). Here k is in the reciprocal axes of the conventional cell.", "Band gap in r²SCAN itself, by our DFT code in the ground state: 2.60 eV, indirect, from a point near k = (0.35, 0.03, 0) to the zone-boundary point k = (0, 0, 1)."]}, "run_times": {"this_calculation": ["VASP, mTASK ground state and band-edge search (60 atoms, 8 k-points): 2.7 h on 16 vCPUs (AMD EPYC)."]}}